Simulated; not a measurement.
{"formula": "Sr2LaF7", "space_group": "P3m1", "property": "piezoelectric response", "method": {"name": "r²SCAN, from the Berry phases and stresses of strained cells, the Born charges and the vibrations at Γ, at 0 K", "program": "dft", "known_error": "In our tests of r²SCAN on three crystals like wurtzite, d₃₃ was 2 to 20% from the measured one, and a soft crystal's coefficients, or those whose electrons' and atoms' parts largely cancel, can be much further off."}, "notes": ["The coefficients are the independent ones of one domain, in Voigt's notation, with x along a and y in the plane of a and b. e is for a held strain, and d for a free crystal. Both change sign in the inverted crystal.", "The remaining notes are on the crystal's structure and ground state.", "The gap of a halide in r²SCAN is typically 25 to 35% too narrow, by our tests."], "structure": {"cell": {"a": 4.104, "c": 10.17}, "sites": [["Sr", "1a", 0, 0, 0], ["Sr", "1b", "1/3", "2/3", 0.3318], ["La", "1c", "2/3", "1/3", 0.6493], ["F", "1a", 0, 0, 0.2393], ["F", "1a", 0, 0, 0.5213], ["F", "1a", 0, 0, 0.7627], ["F", "1b", "1/3", "2/3", 0.0791], ["F", "1b", "1/3", "2/3", 0.6272], ["F", "1c", "2/3", "1/3", 0.4062], ["F", "1c", "2/3", "1/3", 0.901]], "relaxed_in": "r²SCAN", "starting_structure": "a calculated one from the Alexandria database"}, "values": {"largest_longitudinal_e_C_per_m2": 0.7, "largest_longitudinal_d_pC_per_N": 12.5, "largest_shear_d_pC_per_N": 24.6, "size_of_hydrostatic_d_pC_per_N": 3.9, "largest_longitudinal_g_mV_m_per_N": 111, "largest_thickness_coupling_k2_percent": 3.7, "largest_shear_thickness_coupling_k2_percent": 8.3, "largest_clamped_film_e31f_C_per_m2": 0.79, "largest_harvesting_figure_GPa": 6.0, "e_C_per_m2": {"e15": -0.02, "e22": -0.46, "e31": -0.04, "e33": -0.7}, "d_pC_per_N": {"d15": 5.6, "d22": -12.0, "d31": 1.1, "d33": -6.1}, "elastic_constants_GPa": {"C11": 141, "C12": 97.6, "C13": 49.2, "C33": 133, "C44": 35.9, "C14": -9.2}}, "ground_state": {"method": "r²SCAN", "program": "dft", "energy_above_hull_meV_per_atom": 46, "magnetic_order": "none"}, "notes_on_the_results": {"notes": ["The longitudinal e is largest in size along c, at −0.70 C/m². Of that, +0.04 comes from the electrons with the atoms held, and −0.74 from the atoms' shifts, to which the vibration at 216 cm⁻¹ (61% F and 38% Sr, by kinetic energy) gives −0.51.", "A plate's most nearly longitudinal thickness vibration has a coupling k² of up to 3.7%, with the plate's normal along c. Along it, the static permittivity with the cell held is 11.0, and the stiffness against stretching is 133 GPa. A shear thickness vibration's k² is up to 8.3%, with the normal along a. Its motion is along (x, y, z) = (0.00, 0.88, 0.47), with an e of 0.40 C/m² in size and a stiffness at zero field of 17.0 GPa. The static permittivity along that normal is 11.6.", "In a film that its substrate holds in the plane, the transverse coefficient e₃₁,f, which is the charge on its faces for a stretch in the plane, is up to 0.79 C/m² in size, with the film's normal along (x, y, z) = (0.00, 1.00, 0.04). With that normal, e₃₁,f is +0.79 C/m² for a stretch along (x, y, z) = (1.00, 0.00, 0.00), against +0.13 for one across that. Of the +0.79, +0.01 comes from the electrons with the atoms held, and +0.78 from the atoms' shifts, to which the vibration at 174 cm⁻¹ (82% F and 10% La, by kinetic energy) gives +0.43. The harvesting figure e₃₁,f²/ε is up to 6.0 GPa, with the normal along (x, y, z) = (0.00, 1.00, 0.04), where the film's relative permittivity is 11.8.", "In size, the largest longitudinal d is 12.5 pC/N, along (x, y, z) = (0.00, −0.99, 0.16). The largest voltage coefficient g of a plate with electrodes on its faces, which is d over the free crystal's permittivity, both along its normal, is 111 mV m/N, along (x, y, z) = (0.00, −0.99, 0.17). The largest shear coefficient of any cut is 24.6 pC/N in size, with the field along a, and the shear in a plane that contains the field. The hydrostatic coefficient, which is the polarisation that an equal pressure on all sides gives, is 3.9 pC/N in size. For a field along the polar axis, in whichever sense gives the larger result, the least of the three principal strain coefficients is −1.1 pC/N."]}, "run_times": {"this_property": ["r²SCAN DFPT Γ-point phonons, permittivity and Born charges with their ground state (10 atoms, 72 k-points, further k-points of its own for the field's response): 29 s on 16 vCPUs (Intel Xeon).", "r²SCAN single point with Berry-phase polarisation, 5 runs (10 atoms, 108 k-points): 12 to 18 s each on 4 vCPUs (Intel Xeon), summing to 79 s.", "Together these used 13 vCPU-minutes."]}}